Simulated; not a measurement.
{"formula": "FeNi6Pd2", "space_group": "C2/m", "property": "magnetic ground state among collinear orders", "method": {"name": "r²SCAN", "program": "dft", "known_error": "On metals of V to Ni other than oxides and halides in our tests, it told rightly whether a magnet has a net moment or is an antiferromagnet in 82 of 96, made strong magnets' net moments 14% too large on average, and gave moments to 13 of 22 that have no magnetic order. Its competing phases and elements may have used any of our builds. Put on one zero, their energies agreed within 0.13 meV per atom in nine of ten, but about one magnetic run in fifty ended in another state."}, "notes": ["The moments are spins alone, and a site's is that within a sphere whose radius is about 0.4 of its atom's shortest bond.", "A label such as Ni1 counts that element's sites, in the structure's order.", "Moments that are too large can reverse the polarisation's sign, as they do in iron.", "r²SCAN puts the magnetic metals Cr, Fe and Co too low in energy beside many of their compounds, so one that has been made can seem unstable, most of all where that element is among its competing phases.", "In our tests r²SCAN made most magnetic metals' net moments too large, a few by over half. A weak moment can be several times too large, and even a large one may not be real."], "caution": "Some of these results are doubtful; see the notes after them.", "values": {"magnetic_order": "ferromagnetic", "kind_of_order_is_decided_in_this_method": true, "net_moment_μB_per_formula_unit": 8.22, "magnetisation_T": 0.91, "site_moments_μB": {"Fe": 3.26, "Ni1": 0.81, "Ni2": 0.83, "Ni3": 0.86, "Pd": 0.29}, "spin_polarisation_at_fermi_level_percent": -67, "list_of_orders": [{"order": "parallel spins", "energy_meV_per_magnetic_atom": 0}, {"order": "spins opposed in none of the Fe–Fe pairs at 3.58 Å, none at 5.72 Å and half at 5.74 Å", "energy_meV_per_magnetic_atom": 21}, {"order": "spins opposed in none of the Fe–Fe pairs at 3.58 Å, none at 5.72 Å and all at 5.74 Å", "energy_meV_per_magnetic_atom": 44}, {"order": "spins opposed in half of the Fe–Fe pairs at 3.58 Å, 1/4 at 5.72 Å and none at 5.74 Å", "energy_meV_per_magnetic_atom": 55}, {"order": "spins opposed in all of the Fe–Fe pairs at 3.58 Å, half at 5.72 Å and none at 5.74 Å", "energy_meV_per_magnetic_atom": 102}]}, "structure": {"cell": {"a": 10.858, "b": 3.58, "c": 5.737, "beta": 108.4}, "sites": [["Fe", "2a", 0, 0, 0], ["Ni", "4i", 0.1202, 0, 0.6824], ["Ni", "4i", 0.2254, 0, 0.3254], ["Ni", "4i", 0.3305, 0, 0.0012], ["Pd", "4i", 0.4425, 0, 0.6697]], "relaxed_in": "r²SCAN", "starting_structure": "a calculated one from the Alexandria database"}, "ground_state": {"method": "r²SCAN", "program": "dft", "energy_above_hull_meV_per_atom": 50}, "notes_on_the_results": {"notes": ["By their coarse meshes of k-points, the list's energies can be several meV off.", "The polarisation is averaged over about 0.1 eV, and is negative since it favours the minority spin.", "This is the lowest state found from ten collinear starts. The list's distances and energies, per Fe or Ni atom, are from rougher runs with fewer k-points, on the structure relaxed from parallel spins. With the two compared states relaxed and with the full k-points, the best other state of short period (spins opposed in none of the pairs at 3.58 Å, none at 5.72 Å and all at 5.74 Å) lies 43 meV per Fe or Ni atom higher. An order that turns over less often, as with two layers up and two down, or unevenly, as with one spin in four, lies closer to parallel spins, at +21 meV per Fe or Ni atom in the rougher runs, but isn't counted as the best other state. The list leaves out further states, from +81 up."]}}